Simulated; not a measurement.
{"property": "hyperfine couplings of a paramagnetic defect, as ESR and ENDOR would see them", "host": "wurtzite GaN", "formula": "GaN", "defect": "Li on a site of Ga next to P on a site of N", "symbol": "Li_Ga–P_N", "charge": -1, "spin_S": "1/2", "method": "Every coupling is calculated by DFT, and not measured, in the plane-wave PAW program VASP 6.6.1 (a patched build), with the tensors as in Szász, Hornos, Marsman and Gali (Phys. Rev. B 88, 075202). Each is under its method's name: the screened hybrid HSE06; DD-PBE0, an unscreened hybrid with a share of 1/ε∞ = 0.184 of exact exchange (with ε∞ from r²SCAN in our DFT code); the meta-GGA r²SCAN; or the GGA PBEsol. With less exact exchange a trapped carrier tends to spread further. The cell has 156 sites, on r²SCAN's lattice from our DFT code, with the Γ point alone, a cutoff of 435 eV and the PAW files Ga_d_GW, Li_sv_GW, N and P_GW. The starting structure and the spin came from an earlier search over sites, shapes and spins, in r²SCAN and HSE06 in our DFT code. HSE06 relaxed it at that spin, aiming at forces under 0.05 eV/Å. Each method was then made self-consistent at that one structure and spin, from HSE06's orbitals. To show the one k-point's error, which is probably smaller in the hybrids, PBEsol was also run on a 2×2×2 Monkhorst–Pack mesh. The contact term includes VASP's perturbative term for the core's polarisation at N, which VASP finds with a GGA's potential in every method. It leaves out the frozen core's polarisation at Ga and P. The calculation is scalar-relativistic, with no spin–orbit coupling, and so has no g shift and no orbital term. It has no vibrations either. Nuclear spins, moments and abundances are from EasySpin's table, after Stone (IAEA INDC(NDS)-0658 and 0650).", "lab_check": "For nuclei other than transition-metal guests' own, the method passed its check against 73 measured couplings of 45 centres: HSE06's median error in a coupling's size was 7%, with 65 within 30%. DD-PBE0's was 7%, r²SCAN's 10% and PBEsol's 19%. HSE06's median error in 16 measured quadrupole couplings' sizes was 8%, and 58 of 71 centres had the point group of their source's model. Signs weren't checked, and many of the measured values were read from abstracts or from others' tables. Another 8 measured centres have no finished calculation.", "known_error": "In tests in HSE06 on a few centres, the largest coupling of the atom with the most spin changed by up to 7% in a cell twice as large (5 centres, in SiC, AlN, Si₃N₄ and HfO₂), by up to 3% with a higher cutoff and finer grids (9 centres), and by under 1% when relaxed further (10). In the first two of those tests, weaker couplings changed by up to 11% and 6%. All of those were at the Γ point. For five more centres in smaller cells of InGaZnO₄, In₂O₃ and ZnO, three of them at a mean-value point, the higher cutoff and finer grids changed none by over 4%. In narrower gaps the spin reaches further, and the errors are larger: for Se⁺ in Si, in PBEsol, 512 sites on a mesh changed the nearest Si's coupling by about 20%, and a weaker one by over a factor of two. Each PAW file was tested on a few small radicals or free ions, against all-electron X2C in PySCF in the same functional, with the coupling's operator by our own code. Each isotope below has VASP's error in a for the worst test with s-like spin, and for the worst with pure p or d spin, whose a comes from polarisation alone, where there was such a test. Those errors are percentages of the all-electron HSE06 value, and a positive one lies on the side away from zero. With p or d spin, much of r²SCAN's and PBEsol's difference from HSE06 in a is this error in the core's treatment, so b and the atoms' spins compare the functionals more fairly. The field gradients weren't tested in that way. Quadrupole couplings of B, Zn, Ga, Ge and In may be somewhat off. Searching 61 defects again, with three times the random moves, found a lower state at 7 of their 183 stable charges (4%).", "definitions": "Couplings are for H = S·A·I, with the state's whole spin S, and include the sign of the isotope's magnetic moment. The isotropic part a is the contact term. The axial part b is half of the dipolar principal value of largest size, so an axial tensor has a + 2b along its axis and a − b across it. At g = 2, 28.0 MHz splits a line by 1 mT. Vzz is the electric field gradient's principal value of largest size, and η is |Vxx − Vyy|/|Vzz|. In the methods other than HSE06, b and Vzz are from the principal values whose axes lie nearest to HSE06's. An atom's spin is the net spin, in electrons, of all the space that is nearer to it than to any other atom, so a vacancy's is shared among its neighbours. The parts by angular momentum are those within its PAW sphere, which misses much of a diffuse orbital and can take in some of a neighbour's. Places are in Å from the defect's middle. They and the axes are in the Cartesian frame of the primitive cell below. A small v is a vacancy.", "notes": ["The quadrupole coupling of Li may be somewhat too large. "], "structure_in_HSE06": {"in_words": "One Li lies 0.65 Å from a 4-fold site of Ga, with 3 N at 1.95 to 1.96 Å, 1 P at 2.37 Å and 3 Ga at 2.69 Å. One P lies on a 4-fold site of N, with 3 Ga at 2.24 Å and 1 Li at 2.37 Å. Those two atoms are 2.37 Å apart.", "atoms_as_element_x_y_z_spin": ["Li 0.00 0.00 -1.19 0.04", "P 0.00 0.00 1.19 0.52", "N -1.69 -0.97 -1.22 0.08", "N 1.70 -0.98 -1.22 0.08", "N 0.00 1.96 -1.22 0.08", "Ga -1.78 -1.02 2.08 0.02", "Ga 0.00 2.05 2.08 0.02", "Ga 1.78 -1.02 2.08 0.02", "N 0.01 0.00 -3.74 0.00", "Ga -1.61 -0.93 -3.12 0.00", "Ga 1.62 -0.94 -3.12 0.00", "Ga 0.01 1.87 -3.12 0.00"]}, "spin_on_all_atoms_by_element": {"HSE06": {"Ga": 0.06, "Li": 0.04, "N": 0.38, "P": 0.52}, "DD-PBE0": {"Ga": 0.07, "Li": 0.04, "N": 0.4, "P": 0.5}, "r²SCAN": {"Ga": 0.05, "Li": 0.04, "N": 0.43, "P": 0.47}, "PBEsol": {"Ga": 0.08, "Li": 0.04, "N": 0.46, "P": 0.42}, "PBEsol on the mesh": {"Ga": 0.08, "Li": 0.04, "N": 0.46, "P": 0.42}}, "isotopes": {"³¹P": {"I": "1/2", "γ/2π_MHz/T": 17.251, "natural_abundance_percent": 100.0, "tests_on_radicals": {"with s-like spin": {"all_electron_a_in_HSE06_MHz": 1159, "VASP's_error_percent": {"HSE06": 2, "r²SCAN": -4, "PBEsol": 3}}, "with pure p spin": {"all_electron_a_in_HSE06_MHz": 131, "VASP's_error_percent": {"HSE06": 14, "r²SCAN": -21, "PBEsol": 31}}, "VASP's_error_in_b_in_HSE06_percent": -1}}, "⁷Li": {"I": "3/2", "γ/2π_MHz/T": 16.548, "Q_barn": -0.04, "natural_abundance_percent": 92.41, "tests_on_radicals": {"with s-like spin": {"all_electron_a_in_HSE06_MHz": 385, "VASP's_error_percent": {"HSE06": -5, "r²SCAN": -7, "PBEsol": -4}}}}, "⁶⁹Ga": {"I": "3/2", "γ/2π_MHz/T": 10.248, "Q_barn": 0.171, "natural_abundance_percent": 60.108, "tests_on_radicals": {"with s-like spin": {"all_electron_a_in_HSE06_MHz": 1783, "VASP's_error_percent": {"HSE06": -1, "r²SCAN": -3, "PBEsol": 0}}, "with pure p spin": {"all_electron_a_in_HSE06_MHz": -310, "VASP's_error_percent": {"HSE06": 22, "r²SCAN": 31, "PBEsol": 5}}, "VASP's_error_in_b_in_HSE06_percent": -2}}, "¹⁴N": {"I": "1", "γ/2π_MHz/T": 3.078, "Q_barn": 0.02044, "natural_abundance_percent": 99.632, "tests_on_radicals": {"with s-like spin": {"all_electron_a_in_HSE06_MHz": 127, "VASP's_error_percent": {"HSE06": 2, "r²SCAN": 13, "PBEsol": 5}}, "with pure p spin": {"all_electron_a_in_HSE06_MHz": 26.2, "VASP's_error_percent": {"HSE06": 6, "r²SCAN": 67, "PBEsol": 22}}, "VASP's_error_in_b_in_HSE06_percent": 3}}}, "about_the_shells": "No symmetry was imposed on the runs. The approximate point group has those of the crystal's operations that keep the nearby atoms within 0.07 Å (0.2 Å in a flexible network, if its bonds match), and the main spins and their couplings within 15%, in HSE06 or on a mesh if one was run. Spins and tensors are averaged over it, since the supercell and its k-point often have less symmetry than the defect. Where they split like nuclei by more than that, the group found is too low. A shell is the nuclei of one element that lie about as far from the defect's middle and whose principal values match within about 5% of the largest, by symmetry or by chance. Its values are their mean, and its place, neighbours and axis are those of one of them. Only the defect's own atoms, those with the most spin and the most strongly coupled are given, and none that lies nearly as close to the defect's image in the next cell. The values are for one frozen structure, whose spin can be gathered on fewer atoms than ESR finds. A real centre that hops or tunnels between like distortions shows their average, and one on another of the host's sites may differ.", "approximate_point_group": "C3v", "shells": [{"nucleus": "³¹P", "count": 1, "role": "the defect's own and the one with the most spin in HSE06", "place_Å": "0.00 0.00 1.19", "neighbours": "3 Ga at 2.24 Å and 1 Li at 2.37 Å", "spin_on_each_atom": {"HSE06": 0.517, "DD-PBE0": 0.496, "r²SCAN": 0.474, "PBEsol": 0.417, "PBEsol on the mesh": 0.421}, "spin_in_its_sphere_in_HSE06": {"s": 0.033, "p": 0.308, "d": -0.002}, "isotropic_a_MHz": {"HSE06": 582, "DD-PBE0": 553, "r²SCAN": 595, "PBEsol": 512, "PBEsol on the mesh": 519}, "axial_b_MHz": {"HSE06": 200, "DD-PBE0": 193, "r²SCAN": 181, "PBEsol": 161, "PBEsol on the mesh": 162}, "principal_values_in_HSE06_MHz": [983, 382, 382], "axis_of_b_in_HSE06": "0.00 0.00 1.00"}, {"nucleus": "⁷Li", "count": 1, "role": "the defect's own", "place_Å": "0.00 0.00 -1.19", "from_the_nearest_atom_with_the_most_spin_Å": 2.37, "neighbours": "3 N at 1.95 to 1.96 Å, 1 P at 2.37 Å and 3 Ga at 2.69 Å", "spin_on_each_atom": {"HSE06": 0.043, "DD-PBE0": 0.042, "r²SCAN": 0.04, "PBEsol": 0.04, "PBEsol on the mesh": 0.04}, "spin_in_its_sphere_in_HSE06": {"s": -0.001, "p": 0.002}, "isotropic_a_MHz": {"HSE06": -4.84, "DD-PBE0": -3.45, "PBEsol": 1.3, "PBEsol on the mesh": 1.09}, "axial_b_MHz": {"HSE06": 2.36, "DD-PBE0": 2.2, "r²SCAN": 2.06, "PBEsol": 1.66, "PBEsol on the mesh": 1.68}, "principal_values_in_HSE06_MHz": [-7.2, -7.2, -0.11], "axis_of_b_in_HSE06": "0.00 0.00 1.00", "quadrupole_coupling_eQVzz/h_MHz": {"HSE06": -0.39, "DD-PBE0": -0.38, "r²SCAN": -0.38, "PBEsol": -0.35, "PBEsol on the mesh": -0.35}, "η_in_HSE06": 0.0}, {"nucleus": "⁶⁹Ga", "count": 3, "place_Å": "1.78 -1.02 2.08", "from_the_nearest_atom_with_the_most_spin_Å": 2.24, "neighbours": "3 N at 1.93 to 1.95 Å and 1 P at 2.24 Å", "spin_on_each_atom": {"HSE06": 0.017, "DD-PBE0": 0.017, "r²SCAN": 0.014, "PBEsol": 0.017, "PBEsol on the mesh": 0.017}, "spin_in_its_sphere_in_HSE06": {"s": -0.001, "p": 0.003, "d": 0.005}, "isotropic_a_MHz": {"HSE06": -21.6, "DD-PBE0": -19.7, "r²SCAN": -25.3, "PBEsol": -8.65, "PBEsol on the mesh": -9.01}, "axial_b_MHz": {"HSE06": 5.18, "DD-PBE0": 5.04, "r²SCAN": 4.27, "PBEsol": 4.44, "PBEsol on the mesh": 4.58}, "principal_values_in_HSE06_MHz": [-27.0, -26.6, -11.3], "axis_of_b_in_HSE06": "0.86 -0.50 0.06", "quadrupole_coupling_eQVzz/h_MHz": {"HSE06": -7.23, "DD-PBE0": -6.95, "r²SCAN": -6.2, "PBEsol": -5.93, "PBEsol on the mesh": -6.05}, "η_in_HSE06": 0.34}, {"nucleus": "¹⁴N", "count": 3, "place_Å": "1.70 -0.98 -1.22", "from_the_nearest_atom_with_the_most_spin_Å": 3.1, "neighbours": "3 Ga at 1.89 to 1.90 Å and 1 Li at 1.96 Å", "spin_on_each_atom": {"HSE06": 0.084, "DD-PBE0": 0.088, "r²SCAN": 0.096, "PBEsol": 0.099, "PBEsol on the mesh": 0.098}, "spin_in_its_sphere_in_HSE06": {"s": 0.005, "p": 0.06}, "isotropic_a_MHz": {"HSE06": 12.1, "DD-PBE0": 11.5, "r²SCAN": 14.0, "PBEsol": 9.96, "PBEsol on the mesh": 9.95}, "core's_part_of_a_in_HSE06_MHz": -4.22, "axial_b_MHz": {"HSE06": 4.34, "DD-PBE0": 4.51, "r²SCAN": 4.87, "PBEsol": 4.79, "PBEsol on the mesh": 4.73}, "principal_values_in_HSE06_MHz": [20.8, 7.77, 7.74], "axis_of_b_in_HSE06": "-0.65 0.37 0.66", "quadrupole_coupling_eQVzz/h_MHz": {"HSE06": -1.83, "DD-PBE0": -1.81, "r²SCAN": -1.78, "PBEsol": -1.7, "PBEsol on the mesh": -1.68}, "η_in_HSE06": 0.23}, {"nucleus": "⁶⁹Ga", "count": 6, "place_Å": "3.17 -0.02 -0.55", "from_the_nearest_atom_with_the_most_spin_Å": 3.62, "neighbours": "4 N at 1.89 to 1.97 Å", "spin_on_each_atom": {"HSE06": -0.002, "DD-PBE0": -0.001, "r²SCAN": -0.002, "PBEsol": -0.001, "PBEsol on the mesh": -0.001}, "spin_in_its_sphere_in_HSE06": {"s": -0.001, "p": -0.001}, "isotropic_a_MHz": {"HSE06": -13.0, "DD-PBE0": -13.1, "r²SCAN": -16.4, "PBEsol": -14.6, "PBEsol on the mesh": -14.1}, "axial_b_MHz": {"HSE06": 0.25, "DD-PBE0": 0.25, "r²SCAN": 0.32, "PBEsol": 0.33, "PBEsol on the mesh": 0.33}, "principal_values_in_HSE06_MHz": [-13.5, -13.0, -12.5], "quadrupole_coupling_eQVzz/h_MHz": {"HSE06": -20.2, "DD-PBE0": -19.9, "r²SCAN": -19.4, "PBEsol": -18.9, "PBEsol on the mesh": -18.9}, "η_in_HSE06": 0.3}, {"nucleus": "¹⁴N", "count": 3, "place_Å": "1.62 -0.93 4.02", "from_the_nearest_atom_with_the_most_spin_Å": 3.4, "neighbours": "4 Ga at 1.95 to 1.96 Å", "spin_on_each_atom": {"HSE06": 0.033, "DD-PBE0": 0.033, "r²SCAN": 0.034, "PBEsol": 0.033, "PBEsol on the mesh": 0.033}, "spin_in_its_sphere_in_HSE06": {"s": 0.002, "p": 0.023}, "isotropic_a_MHz": {"HSE06": 5.02, "DD-PBE0": 4.75, "r²SCAN": 5.49, "PBEsol": 4.26, "PBEsol on the mesh": 4.96}, "core's_part_of_a_in_HSE06_MHz": -1.7, "axial_b_MHz": {"HSE06": 1.78, "DD-PBE0": 1.77, "r²SCAN": 1.85, "PBEsol": 1.71, "PBEsol on the mesh": 1.64}, "principal_values_in_HSE06_MHz": [8.57, 3.27, 3.22], "axis_of_b_in_HSE06": "0.40 -0.23 0.89", "quadrupole_coupling_eQVzz/h_MHz": {"HSE06": 0.25, "DD-PBE0": 0.25, "r²SCAN": 0.26, "PBEsol": 0.25, "PBEsol on the mesh": 0.25}, "η_in_HSE06": 0.14}, {"nucleus": "⁶⁹Ga", "count": 6, "place_Å": "-1.61 2.77 4.66", "from_the_nearest_atom_with_the_most_spin_Å": 4.72, "neighbours": "4 N at 1.94 to 1.95 Å", "spin_on_each_atom": {"HSE06": 0.001, "DD-PBE0": 0.001, "r²SCAN": 0.001, "PBEsol": 0.001, "PBEsol on the mesh": 0.001}, "spin_in_its_sphere_in_HSE06": {"d": 0.001}, "isotropic_a_MHz": {"PBEsol": -3.42, "PBEsol on the mesh": -0.58}, "axial_b_MHz": {"HSE06": 0.64, "DD-PBE0": 0.67, "r²SCAN": 0.68, "PBEsol": 0.73, "PBEsol on the mesh": 0.73}, "principal_values_in_HSE06_MHz": [-5.03, -4.74, -2.97], "axis_of_b_in_HSE06": "0.92 -0.37 -0.10", "quadrupole_coupling_eQVzz/h_MHz": {"HSE06": 1.93, "DD-PBE0": 1.89, "r²SCAN": 1.89, "PBEsol": 1.78, "PBEsol on the mesh": 1.79}, "η_in_HSE06": 0.74}, {"nucleus": "⁶⁹Ga", "count": 3, "place_Å": "1.62 -0.94 -3.12", "from_the_nearest_atom_with_the_most_spin_Å": 4.7, "neighbours": "4 N at 1.90 to 1.97 Å and 1 Li at 2.69 Å", "spin_on_each_atom": {"HSE06": 0.004, "DD-PBE0": 0.005, "r²SCAN": 0.005, "PBEsol": 0.006, "PBEsol on the mesh": 0.006}, "spin_in_its_sphere_in_HSE06": {"p": 0.003, "d": 0.002}, "isotropic_a_MHz": {"PBEsol": 3.18, "PBEsol on the mesh": 5.54}, "axial_b_MHz": {"HSE06": 3.06, "DD-PBE0": 3.28, "r²SCAN": 3.59, "PBEsol": 3.97, "PBEsol on the mesh": 3.77}, "principal_values_in_HSE06_MHz": [4.92, -4.39, -4.15], "axis_of_b_in_HSE06": "0.30 -0.17 0.94", "quadrupole_coupling_eQVzz/h_MHz": {"HSE06": -11.2, "DD-PBE0": -10.9, "r²SCAN": -10.3, "PBEsol": -9.9, "PBEsol on the mesh": -9.89}, "η_in_HSE06": 0.16}], "agreement_between_methods": {"about": "Each is against HSE06. The overlap is 1 − Σ|s − s′|/Σ(|s| + |s′|) over all atoms, and is 1 where their spins are the same. The counts and the mean are over the shells above that have a principal value of 5 MHz or more in HSE06, and the mean is of the changes' sizes, in the principal value whose axis lies nearest to that of HSE06's largest.", "DD-PBE0": {"overlap_of_the_atoms'_spins": 0.98, "shells_with_the_same_sign_of_a": "7 of 7", "same_strongest_shell": true, "mean_change_in_the_largest_principal_value_percent": 6}, "r²SCAN": {"overlap_of_the_atoms'_spins": 0.94, "shells_with_the_same_sign_of_a": "6 of 6", "same_strongest_shell": true, "mean_change_in_the_largest_principal_value_percent": 14}, "PBEsol": {"overlap_of_the_atoms'_spins": 0.9, "shells_with_the_same_sign_of_a": "6 of 7", "same_strongest_shell": true, "mean_change_in_the_largest_principal_value_percent": 28}}, "host_crystal": {"space_group": "P6_3mc", "primitive_cell_Å": ["3.1839 0.0000 0.0000", "-1.5920 2.7574 0.0000", "0.0000 0.0000 5.1846"], "supercell_matrix": [[3, -1, 1], [-2, -3, 2], [1, -2, -2]], "nearest_image_Å": 12.6}, "run_times": ["a rough start in PBEsol or PBEsol+U, an HSE06 relaxation, and the couplings in HSE06 and then in the three other methods, and in PBEsol on a mesh, in VASP (156 atoms): 5,567 s on 32 vCPUs (Intel Xeon)."]}